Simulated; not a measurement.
{"formula": "TaNbAuC", "space_group": "R3m", "property": "orbital make-up of the electronic states", "method": {"name": "r²SCAN, with Löwdin's projections of the states", "program": "our DFT code", "known_error": "In our tests on 61 crystals, our DFT code and VASP agreed within 0.05 eV on a centre and 1 point on a share nine times in ten, but another choice of orbitals often changes a share by 10 to 60% of itself, and typically moves a centre by 0.1 eV, or by 0.3 for an early metal's d and 0.7 for a metal's p."}, "notes": ["Our DFT code projects the states on free atoms' orbitals, made orthogonal by Löwdin's method, and our own script averages over energy, so counts and shares are approximate.", "A shell's centre is the mean energy of the middle 80% of its filled states, over all its element's atoms, and its marks are the means around their 10% and 90% points. Its count includes its share of the bonds, so a formally empty shell has one too.", "Energies are from the Fermi level, and states are counted down to −12 eV, or −17 for Ta 5d, Nb 4d and C 2p. A shell may have gaps between its marks, so its centre is a mean and needn't be a level. Weight in a distant band can pull a mark far out, and the centre too.", "Densities of states are of both spins, and are converged to about 5%, except beside narrow peaks and in dips. Those at the Fermi level are averaged over about 0.1 eV, so beside a steep edge they take in its tail.", "The rest of the states lies in shells that aren't named, such as most elements' outer s, or in no orbital, as between the atoms. Most metals' empty p shells aren't projected on, so their neighbours' counts and shares take in part of that weight.", "These states are calculated without spin–orbit coupling, which would split Au 5d and Ta 5d."], "values": {"filled_shells": {"Ta 5d": {"electrons_per_atom": 3.8, "centre_eV": -3.64, "lower_mark_eV": null, "upper_mark_eV": -0.6}, "Nb 4d": {"electrons_per_atom": 4.1, "centre_eV": -3.12, "lower_mark_eV": -7.6, "upper_mark_eV": -0.5}, "Au 5d": {"electrons_per_atom": 9.5, "centre_eV": -4.89, "lower_mark_eV": -6.1, "upper_mark_eV": -3.1}, "C 2p": {"electrons_per_atom": 3.2, "centre_eV": -4.95, "lower_mark_eV": -6.8, "upper_mark_eV": -3.4}}, "states_at_the_fermi_level_per_eV_per_atom": 0.65, "mean_states_per_eV_per_atom_in_ranges_from_the_fermi_level": {"−1.5 to 0 eV": 0.57, "−0.3 to 0 eV": 0.62, "0 to 0.3 eV": 0.65, "0 to 1.5 eV": 0.51}, "shares_at_the_fermi_level_percent": {"Nb 4d": 40, "Ta 5d": 33, "Au 5d": 8, "C 2p": 5, "the rest": 14}, "states_at_the_fermi_level_per_eV_per_atom_of_its_element": {"Ta 5d": 0.87, "Nb 4d": 1.05, "Au 5d": 0.21, "C 2p": 0.12}}, "structure": {"cell": {"a": 3.139, "c": 20.864}, "sites": [["Ta", "3a", 0, 0, 0], ["Nb", "3a", 0, 0, 0.2178], ["Au", "3a", 0, 0, 0.4401], ["C", "3a", 0, 0, 0.6103]], "relaxed_in": "r²SCAN", "starting_structure": "a calculated one from the Alexandria database"}, "ground_state": {"method": "r²SCAN", "program": "our DFT code", "energy_above_hull_meV_per_atom": 44, "magnetic_order": "none"}, "notes_on_the_results": {"notes": ["Part of Ta 5d lies far down, among the s bands, which pull its lower mark down to −8.3 eV, so that isn't given as a value.", "Within 1.5 eV of the Fermi level the density of states, per eV and atom and averaged over about 0.1 eV, is highest (0.87) at +1.40 eV. Within 1.5 eV of the Fermi level it is lowest (0.20) at −0.50 eV."]}, "run_times": {"this_property": ["Our DFT code, r²SCAN single point with density of states (4 atoms, 13×13×13 k-mesh, 24×24×24 k-mesh for the density of states): 19 s on 16 vCPUs (AMD EPYC)."]}}